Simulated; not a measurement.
{"property": "capture of carriers at a defect's level", "host": "β-Si₃N₄", "formula": "Si3N4", "space_group": "P6_3/m", "defect": "S on a site of N", "symbol": "S_N", "level": "(-1/-2)", "lies_on": "site 2 of N's 2 kinds (3 Si at a mean 1.74 Å in the crystal)", "method": "Every value is calculated by DFT, and not measured, in our plane-wave PAW DFT code. Each is under its method's name: the screened hybrid HSE06; DD-r²SCAN, which is r²SCAN with a share of 1/ε∞ = 0.248 of unscreened exact exchange; the middle-range hybrid HISS; or plain r²SCAN, whose gap is too narrow. The cell has 168 sites, on r²SCAN's lattice, with one mean-value k-point and smooth cutoffs centred on 480 eV (HSE06 and HISS) and 510 eV (DD-r²SCAN and r²SCAN). Each charge's start came from a search of many sites, shapes and spins in r²SCAN and HSE06. HSE06 relaxed those starts. To find two states that a downhill path joins, one charge's structure is then given the other charge and relaxed. Each method relaxed both states at those spins, and followed each along the line through the minima, with closed shells kept unpolarised. Lower electronic states were searched for at both minima's structures, and not at the other points. The points take a looser SCF tolerance than the default, which moved a test's energy by under 0.2 meV. Where the carrier leaves its orbital on the defect, the difference of the two curves is extended as a straight line. Levels have Kumagai and Oba's correction (Phys. Rev. B 89, 195205), and count from that method's own band edges. The ions beyond the cell are added, as a second vibration that a point charge displaces, to the relaxation energies, Huang–Rhys factors, light, barriers and cross-sections. Cross-sections follow Alkauskas, Yan and Van de Walle (Phys. Rev. B 90, 075202), on each method's anharmonic curves. All take HSE06's electron–phonon coupling with the bands within 26 meV of the edge, uncorrected for the cell's charge, and a point charge's Sommerfeld factor at HSE06's harmonic mean mass. That analysis is by our own code. There is no spin–orbit coupling, dispersion term, vibrational entropy or narrowing of the gap by vibrations.", "lab_check": {"result": "This kind missed most of the marks that were set before it was compared with measurements. Only its levels passed. The figures are HSE06's, mostly for Si, Ge and GaN, and no gate oxide or silicon nitride was checked.", "levels": "Passed in HSE06 and DD-r²SCAN, and missed in the other two. 55 of 57 were found, and missed by 0.13 eV on average (10% of the gap), and by up to 0.67. DD-r²SCAN's missed by 0.13, HISS's by 0.18 and r²SCAN's by 0.28. Differences within a host missed by 0.14 eV, which is 90% of their mean size, though those over 0.2 eV had the right sign in 93% of pairs. The only three in oxides (Ga₂O₃ and ZnO) were all about 0.4 eV too shallow (34 to 71% of their depth). HSE06's gaps of GaN and AlN are 8% too narrow, and the other hybrids' 5 to 16% too wide. Oxides' gaps may be further off.", "relaxation_energies": "Missed. 20 were too large by 0.17 eV on average (53% of the measured mean), as an offset and not a factor, and the other hybrids' were larger still. In GaN about 0.07 eV of that comes from how the measured ones are defined. Changes within a host were good to 28%, and those over 0.1 eV had the right sign in 96% of pairs. Ten phonon energies were 37% too low, largely as they leave out the ions beyond the cell.", "light": "Missed. All 16 energies were too low, by 0.45 eV on average (17%; DD-r²SCAN's missed by 12% and HISS's by 11%) and by up to 1.3 in ZnO, though changes over 0.2 eV within a host all had the right sign. Ten widths in GaN were within 11% on average, but their order was unreliable.", "cross_sections": "Missed badly. 30 of 44 got a value. The 16 that release under three times their relaxation energy were off by a median factor of 10, and by up to 10⁵. The other 14 were off by a median factor of about 6,000, and by up to 10¹⁰ or more, nearly all too low, as were all 7 at attractive centres.", "barriers": "Missed. The cross-sections' own had a value for only 11, which missed by 0.02 eV on average, or as much as their size. Of the 16 classical barriers on the curves, 8 were under 0.1 eV, and the rest were 0.12 to 2.3 eV. So a high barrier or a small cross-section here doesn't show that the real capture is slow."}, "known_error": "A random sample, of 69 levels of 25 defects, was repeated in HSE06 in a cell about twice as large, at one k-point. In gaps over 2 eV the levels moved by 0.3% of the gap on average, the relaxation energies by 1.5% of their mean and the barriers by 5% of theirs. In narrower gaps those were 1.3%, 7% and 27%, the last mostly in a few cases. Cross-sections typically moved under twofold, but at worst by over 10⁵ (in Ge). By the later, fuller set of those repeats, about one in nine distances between the minima, and one in seven Huang–Rhys factors, moved by 10% or more. Searching 26 crossings in all coordinates changed their barriers by about 20% of their mean, and lowered 5 by over 0.1 eV. In a small cell, VASP's HSE06 repeated 172 sums of the two relaxation energies to 0.3% of their mean in the wider gaps, and to 0.5% in the narrower. In one more it ended in another electronic state, and was 55% higher. A barrier that rests on an extended curve is rough. Searching 47 defects again, with three times the random moves, found a state that was over 0.1 eV lower at 5 of their 154 stable charges (3%), all in oxides.", "definitions": "Q is the mass-weighted distance along the straight line from the higher charge's minimum (x = 0) to the lower's (x = 1). A charge's relaxation energy is its energy at the other's structure above its own minimum. Its phonon energy is from the cell's curvature along Q about that minimum, and its Huang–Rhys factor counts the phonons in its relaxation. A barrier on the curves is the least classical energy at which the two states meet, with the carrier at its band's edge. Tunnelling or a crossing off the line can make a real activation energy far lower, and a repulsive centre's field adds to it. Marcus's is (released − λ)²/4λ, for the mean relaxation energy λ, where the two are within twofold. A capture is inverted if it releases more than the final charge's relaxation energy. Light's energies are vertical ones, between the level and that band's edge. They're given where they lie in the gap and both charges keep the carrier on the defect, and don't show that it glows. A width is at half height, for a Gaussian. It takes one vibration along the line for all those in the cell, and so is narrower than they would give wherever soft and stiff ones both take part. A cross-section is for direct capture by many phonons alone, into one final structure, and is the coefficient over √(3kT/m), with the density-of-states mass. It leaves out capture through excited or hydrogen-like states, other vibrations, Auger capture and light, so a real one can be far larger. The carrier is taken to be in its band, though many oxides trap holes by themselves. A host's atom between the sites, with an empty site beside it, has sometimes just swung aside by about 1 Å, with its bonds whole. A small v is a vacancy.", "notes_with_values_in_HSE06_unless_they_name_another_method": ["Some of these results are doubtful; see the notes after them."], "band_gap_eV": {"HSE06": 5.77, "DD-r²SCAN": 6.95, "HISS": 6.62, "r²SCAN": 4.99}, "level_above_valence_band_eV": {"HSE06": 4.33, "DD-r²SCAN": 4.92, "HISS": 5.0, "r²SCAN": 3.62}, "distance_between_the_minima_u½Å": {"HSE06": 3.76, "DD-r²SCAN": 3.74, "HISS": 3.76, "r²SCAN": 3.75}, "longest_move_of_an_atom_Å": {"HSE06": 0.49, "DD-r²SCAN": 0.49, "HISS": 0.5, "r²SCAN": 0.49}, "part_of_each_relaxation_energy_from_ions_beyond_the_cell_eV": 0.21, "states": [{"charge": -1, "net_spin_μB": 0, "structure_in_HSE06": "One S lies between the sites, with 3 Si at 2.08 to 2.38 Å. A 3-fold site of N is empty, 1.56 Å from the S.", "relaxation_energy_eV": {"HSE06": 1.12, "DD-r²SCAN": 1.21, "HISS": 1.26, "r²SCAN": 1.08}, "phonon_energy_meV": {"HSE06": 27, "DD-r²SCAN": 28, "HISS": 28, "r²SCAN": 27}, "Huang_Rhys_factor": {"HSE06": 36.0, "DD-r²SCAN": 38.0, "HISS": 39.0, "r²SCAN": 34.0}}, {"charge": -2, "net_spin_μB": 1, "structure_in_HSE06": "One S lies between the sites, with 4 Si at 2.21 to 2.78 Å and 3 N at 2.72 to 2.83 Å. A 3-fold site of N is empty, 1.89 Å from the S.", "relaxation_energy_eV": {"HSE06": 1.26, "DD-r²SCAN": 1.35, "HISS": 1.34, "r²SCAN": 1.26}, "phonon_energy_meV": {"HSE06": 29, "DD-r²SCAN": 30, "HISS": 30, "r²SCAN": 29}, "Huang_Rhys_factor": {"HSE06": 38.0, "DD-r²SCAN": 40.0, "HISS": 39.0, "r²SCAN": 38.0}}], "electron_capture": {"reaction": "S_N(-1) + e⁻ → S_N(-2)", "centre": "repulsive", "energy_released_eV": {"HSE06": 1.44, "DD-r²SCAN": 2.03, "HISS": 1.62, "r²SCAN": 1.37}, "barrier_rests_on_an_extended_curve_in": "HSE06, DD-r²SCAN and r²SCAN", "barrier_on_the_curves_eV": {"HSE06": 0.01, "HISS": 0.03, "r²SCAN": 0.0}, "Marcus's_barrier_eV": {"HSE06": 0.01, "DD-r²SCAN": 0.11, "HISS": 0.02, "r²SCAN": 0.01}, "emitted_light_eV": {"HSE06": 0.18, "DD-r²SCAN": 0.69, "HISS": 0.28, "r²SCAN": 0.11}, "its_width_at_0_K_eV": {"DD-r²SCAN": 0.5}, "absorbed_light_that_frees_the_carrier_eV": {"HSE06": 2.56, "DD-r²SCAN": 3.25, "HISS": 2.88, "r²SCAN": 2.45}, "direct_multiphonon_cross_section_at_300_K_cm²": {"HSE06": 2.5e-17, "DD-r²SCAN": 1.5e-18, "HISS": 1.8e-17, "r²SCAN": 2.9e-17}, "its_range_among_the_hybrids_in_decades": 1.2, "in_HSE06": {"coupling_eV_per_u½Å": 0.025, "coupling_taken_at": "S_N(-2)", "Sommerfeld_factor_at_300_K": 0.0019, "coefficient_at_300_K_cm³_per_s": 3.4e-10, "cross_section_cm²": {"150 K": 3.7e-18, "450 K": 5.6e-17}, "its_activation_energy_near_300_K_eV": 0.06}}, "hole_capture": {"reaction": "S_N(-2) + h⁺ → S_N(-1)", "centre": "attractive", "energy_released_eV": {"HSE06": 4.33, "DD-r²SCAN": 4.92, "HISS": 5.0, "r²SCAN": 3.62}, "barrier_on_the_curves_eV": {"HSE06": "over 2.5", "DD-r²SCAN": "over 2.5", "HISS": "over 2.5", "r²SCAN": "over 2.5"}, "Marcus's_barrier_eV": {"HSE06": 2.07, "DD-r²SCAN": "over 2.5", "HISS": "over 2.5", "r²SCAN": 1.29}, "emitted_light_eV": {"HSE06": 3.21, "DD-r²SCAN": 3.7, "HISS": 3.75, "r²SCAN": 2.54}, "its_width_at_0_K_eV": {"HSE06": 0.48, "DD-r²SCAN": 0.5, "HISS": 0.51, "r²SCAN": 0.47}, "absorbed_light_that_frees_the_carrier_eV": {"HSE06": 5.58, "DD-r²SCAN": 6.26, "HISS": 6.35, "r²SCAN": 4.88}, "doubts_on_the_cross_section": "In HSE06 the capture releases over three times its relaxation energy, where one vibration gives far too little, and other routes usually take over. An attractive centre often captures much faster through its hydrogen-like states.", "direct_multiphonon_cross_section_at_300_K_cm²": {"HSE06": "under 1e-24", "DD-r²SCAN": "under 1e-24", "HISS": "under 1e-24", "r²SCAN": "under 1e-24"}, "in_HSE06": {"coupling_eV_per_u½Å": 0.016, "coupling_taken_at": "S_N(-1)", "Sommerfeld_factor_at_300_K": 41.0}}, "agreement_between_methods": {"the_level_lies": {"in the gap's upper half": "HSE06, DD-r²SCAN, HISS and r²SCAN"}, "the_lower_barrier_on_the_curves_is": {"the electron's": "HSE06, DD-r²SCAN, HISS and r²SCAN"}, "the_electron's_capture_is": {"inverted": "HSE06, DD-r²SCAN, HISS and r²SCAN"}, "the_hole's_capture_is": {"inverted": "HSE06, DD-r²SCAN, HISS and r²SCAN"}, "range_of_λ_among_the_hybrids_as_percent_of_its_mean": 9}, "atoms_in_HSE06": {"orbital_that_takes_the_carrier": "By Löwdin's projections at x = 0.4 and one k-point, which can make like atoms differ, it has 34% on Si3 (mostly p), 14% on S1 (mostly p), 9% on Si1 (mostly p), 9% on Si2 (mostly p) and 7% on N1 (mostly p), and 2% on the half of the atoms that is furthest from the defect.", "bonds_and_near_distances_that_change_most_Å_from_-1_to_-2": ["Si1–S1 2.382 → 2.768", "Si2–S1 2.384 → 2.220", "Si3–S1 2.084 → 2.207", "Si3–N1 1.736 → 1.804", "Si2–N4 1.788 → 1.852", "N2–Si3 1.738 → 1.795"], "columns": "atom | place at x = 0, in Å from the defect's middle | move to x = 1, in Å | moments at x = 0 and 1, in μB | Bader charges likewise", "nearest_atoms": ["S1 | 0.77 -0.16 0.00 | 0.31 0.09 -0.37 | 0.00 0.14 | -1.39 -1.39", "Si1 | -0.79 1.16 1.23 | -0.02 0.00 0.01 | 0.00 0.09 | 2.35 2.03", "Si2 | -0.79 1.16 -1.24 | 0.13 -0.10 0.04 | 0.00 0.12 | 2.34 2.54", "Si3 | -0.42 -1.87 0.00 | -0.09 0.30 -0.04 | 0.00 0.28 | 3.07 2.50", "N1 | -2.12 -2.21 0.00 | -0.05 -0.06 0.01 | 0.00 0.07 | -2.38 -2.39", "N2 | 0.22 -2.36 -1.54 | -0.07 0.00 0.02 | 0.00 0.01 | -2.39 -2.38", "N3 | 0.22 -2.36 1.54 | -0.01 0.17 -0.07 | 0.00 0.01 | -2.39 -2.39", "N4 | -2.21 2.20 -1.53 | 0.06 -0.09 0.08 | 0.00 0.01 | -2.39 -2.36"]}, "curves_in_HSE06": {"columns": "x | Q in u½Å | the cell's energy in eV above its own minimum, of S_N(-1) | of S_N(-2). Brackets mark a point that the curve leaves out, as one charge's electrons are changing their state there or before it, and a dash one that wasn't obtained.", "points": ["-1.24 | -4.67 | 2.610 | –", "-0.94 | -3.55 | 1.420 | –", "-0.65 | -2.45 | 0.630 | (2.326)", "-0.36 | -1.35 | 0.174 | (1.687)", "0.00 | 0.00 | 0.000 | 1.049", "0.20 | 0.75 | 0.045 | 0.721", "0.40 | 1.50 | 0.168 | 0.434", "0.60 | 2.26 | 0.357 | 0.205", "0.80 | 3.01 | 0.605 | 0.054", "1.00 | 3.76 | 0.917 | 0.000", "1.33 | 4.98 | 1.598 | 0.159", "1.63 | 6.12 | 2.468 | 0.611", "1.94 | 7.30 | 3.647 | 1.402", "2.27 | 8.54 | 5.212 | 2.599"]}, "host_crystal": {"primitive_cell_Å": ["0.0000 0.0000 -2.9061", "3.8027 -6.5865 0.0000", "-7.6055 0.0000 0.0000"], "supercell_matrix": [[0, 2, 1], [0, 1, -1], [-4, -1, 0]], "nearest_image_Å": 13.2, "means_over_directions_in_r²SCAN": {"optical_permittivity": 4.02, "static_permittivity": 7.75, "mean_longitudinal_optical_phonon_meV": 130}, "masses_of_one_band_and_valley_in_HSE06": {"electron": {"density_of_states": 0.71, "harmonic_mean": 0.47}, "hole": {"density_of_states": 1.0, "harmonic_mean": 0.96}}}, "notes_on_the_results": {"notes_with_values_in_HSE06_unless_they_name_another_method": ["This S_N(-1) lies 0.77 eV above the lowest that was found at that charge, which lies on site 1 of N's 2 kinds (3 Si at a mean 1.73 Å in the crystal). The level between the two charges' lowest states, which needs a change of site, is at 5.09 eV from the valence band's edge.", "In S_N(-1), S has left its site.", "In S_N(-2), S has left its site.", "S_N(-2) is never the lowest charge (a negative U), by at least 0.37 eV: -1 and -3 are equal at 4.72 eV from the valence band's edge, though their lowest states and its own aren't all on one kind of site."]}, "run_times": ["HSE06 relaxation and search for lower electronic states in our DFT code, 4 runs (168 atoms): 21 to 29 s each on one H200.", "HSE06 in our DFT code: both charges' relaxations, the points of both curves, and the searches for lower electronic states (168 atoms): 126 s on one H200.", "HSE06 relaxation of the perfect supercell, and band edges in the primitive cell, in our DFT code (168 atoms): 27 s on one H200.", "HSE06 electron–phonon couplings with the band edges in our DFT code (168 atoms): 91 s on one H200.", "DD-r²SCAN in our DFT code: both charges' relaxations, the points of both curves, and the searches for lower electronic states (168 atoms): 162 s on one H200.", "DD-r²SCAN relaxation of the perfect supercell, and band edges in the primitive cell, in our DFT code (168 atoms): 17 s on one H200.", "HISS in our DFT code: both charges' relaxations, the points of both curves, and the searches for lower electronic states (168 atoms): 181 s on one H200.", "HISS relaxation of the perfect supercell, and band edges in the primitive cell, in our DFT code (168 atoms): 37 s on one H200.", "r²SCAN in our DFT code: both charges' relaxations, the points of both curves, and the searches for lower electronic states (168 atoms): 506 s on 32 vCPUs (AMD EPYC).", "r²SCAN relaxation of the perfect supercell, and band edges in the primitive cell, in our DFT code (168 atoms): 12 s on 32 vCPUs (AMD EPYC)."]}